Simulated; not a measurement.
{"formula": "LiGd2MoO6", "space_group": "C2/m", "property": "band gap", "method": {"name": "HSE06, without phonons or spin–orbit coupling", "program": "dft", "known_error": "In our one test on a magnet of a 4d or 5d metal HSE06's gap was about 2 eV wider than the measured one, and in 44 magnetic insulators of 3d metals it missed by 0.7 eV on average."}, "notes": ["Whether the gap is direct is judged in the zone of the magnetic cell, which is twice as large as the crystal's primitive cell and folds its bands.", "HSE06 with spin–orbit coupling isn't set up here for magnets.", "An atomic sphere holds only a third to three quarters of a 4d or 5d ion's spin.", "The remaining notes are on the crystal's structure and ground state.", "The gap in r²SCAN+U may be too narrow, but a U on Mo or W can also open a gap in a crystal that is really a metal.", "r²SCAN+U can choose the wrong magnetic order, or give one to a crystal that really has none."], "caution": "Some of these results are doubtful; see the notes after them.", "structure": {"cell": {"a": 9.506, "b": 5.465, "c": 5.533, "beta": 123.99}, "sites": [["Li", "2a", 0, 0, 0], ["Gd", "4i", 0.2531, 0, 0.7867], ["Mo", "2d", 0, 0.5, 0.5], ["O", "4i", 0.2717, 0, 0.3916], ["O", "8j", 0.0687, 0.2539, 0.8153]], "relaxed_in": "r²SCAN+U (U = 2.7 eV on Mo)", "starting_structure": "a calculated one from the Alexandria database"}, "values": {"band_gap_eV": 1.9, "gap_type": "direct", "least_direct_gap_eV": 1.9, "band_gap_with_spin_orbit_eV": null, "sizes_of_the_largest_moments_within_atomic_spheres_μB": {"Gd": 6.87, "Mo": 0.49}}, "ground_state": {"method": "r²SCAN+U", "program": "dft", "energy_above_hull_meV_per_atom": 70, "band_gap_eV": 1.54, "magnetic_order": "antiferromagnetic"}, "notes_on_the_results": {"notes": ["HSE06 can hold up moments and open a false gap in a compound of a 4d or 5d metal that is really a metal, as many ruthenates and molybdates are.", "The remaining notes are on the crystal's structure and ground state.", "Another structure of this formula, one built by analogy with a form of LiLa₂MoO₆, in space group P2_1/c, lies 48 meV per atom below the crystal."]}, "run_times": {"this_property": ["HSE06 single point with band energies, 2 runs (20 atoms, 32 k-points, bands at 1 k-point, spin-polarised): 44 to 45 s each on 16 vCPUs (Intel Xeon).", "PBEsol+U single point, 2 runs (20 atoms, 15 k-points, spin-polarised): 6 to 8 s each on 4 vCPUs (Intel Xeon).", "PBEsol+U search for the lowest filling of the orbitals (20 atoms, 15 k-points, spin-polarised, light settings): 63 s on 4 vCPUs (Intel Xeon).", "Together these used 29 vCPU-minutes."]}}